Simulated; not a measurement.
{"formula": "Rb3Y2ThS6", "space_group": "C2/m", "property": "plasma frequency and Fermi velocity", "method": {"name": "r²SCAN+rVV10", "program": "The DFT code and BoltzTraP2 26.3.1", "known_error": "In our tests on 28 metals, its plasma frequencies missed the measured ones by 13% in the median and were mostly too high, most of all in the magnets Fe and FeSn, at 1.7 and 2.6 times the measured."}, "notes": ["BoltzTraP2 interpolated the bands from 1372 irreducible k-points. The sums over the Fermi surface are at 300 K, without spin–orbit coupling. The plasma frequency is Drude's, unscreened. All electrons are taken to have one mean free path λ, which isn't calculated. Correlations that make electrons heavier are left out."], "values": {"plasma_frequency_eV": 2.1, "rms_fermi_velocity_1e5_m_per_s": 3.6, "resistivity_times_mean_free_path_1e-16_ohm_m2": 41.5, "lowest_plasma_frequency_eV": 1.74, "highest_plasma_frequency_eV": 2.28, "resistivity_times_mean_free_path_along_best_axis_1e-16_ohm_m2": 36.6, "resistivity_times_mean_free_path_along_worst_axis_1e-16_ohm_m2": 54.0}, "structure": {"cell": {"a": 7.048, "b": 12.211, "c": 7.986, "beta": 107.12}, "sites": [["Rb", "2a", 0, 0, 0], ["Rb", "4g", 0, 0.3332, 0], ["Y", "4h", 0, 0.1666, 0.5], ["Th", "2d", 0, 0.5, 0.5], ["S", "4i", 0.229, 0, 0.6979], ["S", "8j", 0.2342, 0.3315, 0.6977]], "relaxed_in": "r²SCAN+rVV10", "starting_structure": "a calculated one from the Alexandria database"}, "ground_state": {"method": "r²SCAN+rVV10", "program": "dft", "energy_above_hull_meV_per_atom": 26, "magnetic_order": "none"}, "notes_on_the_results": {"notes": ["The plasma frequency is 2.28 eV at 5° from a, 2.25 along b and 1.74 at 5° from the normal to the ab plane, with a root mean square of 2.10. On their own k-mesh, these sums have 0.36 states per eV and atom at the Fermi level.", "The resistivity times λ is 36.6 × 10⁻¹⁶ Ω m² at 8° from a, 37.8 along b and 54.0 at 8° from the normal to the ab plane, with a harmonic mean of 41.5.", "The remaining notes are on the crystal's structure and ground state.", "The ground state's Fermi level lies about 0.4 eV above a gap of about 2.8 eV, with 1 electron between them for every 12 atoms."]}, "run_times": {"this_property": ["r²SCAN+rVV10 single point with band energies, 7 runs (12 atoms, 180 k-points): from 19 s (bands at 214 k-points) to 73 s (bands at 1,372 k-points) on 16 vCPUs (Intel Xeon), summing to 3.8 min.", "BoltzTraP2, band interpolation and Boltzmann transport, 4 runs (12 atoms, 3 bands): from 2 s (77 irreducible k-points) to 8 s (1,372 irreducible k-points) on 4 vCPUs, summing to 15 s.", "Together these used 62 vCPU-minutes."]}}